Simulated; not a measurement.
{"formula": "CaPdCuGa", "space_group": "R3m", "property": "Bader charges", "method": {"name": "r²SCAN, with Bader's analysis of the density", "program": "our DFT code", "known_error": "In our tests on over 100 crystals, our DFT code's and VASP's mean charges of an element differed by 0.01 e in the median, and by about 0.3 e at most, in perchlorates, where our DFT code's match a calculation with all the electrons."}, "notes": ["A Bader charge is not an oxidation state: in a salt it's usually smaller, and in an alloy it also counts how the atoms share the space.", "Our own script averages the atoms' charges, and gives any maximum of the density on a bond between two like atoms of a non-metal or metalloid to those atoms.", "Electrons between the atoms, as in an electride, count as an atom's unless the density has a maximum there."], "structure": {"cell": {"a": 4.305, "c": 14.793}, "sites": [["Ca", "3a", 0, 0, 0], ["Pd", "3a", 0, 0, 0.1961], ["Cu", "3a", 0, 0, 0.807], ["Ga", "3a", 0, 0, 0.5043]], "relaxed_in": "r²SCAN", "starting_structure": "a calculated one from the Alexandria database"}, "values": {"mean_charges_e": {"Ca": 1.42, "Pd": -1.08, "Cu": -0.38, "Ga": 0.04}, "mean_basin_volumes_Å3": {"Ca": 15.1, "Pd": 25.3, "Cu": 19.1, "Ga": 19.7}}, "ground_state": {"method": "r²SCAN", "program": "our DFT code", "energy_above_hull_meV_per_atom": 66, "magnetic_order": "none"}, "run_times": {"this_property": ["Our DFT code, r²SCAN single point with Bader charges (4 atoms, 3,125 k-points): 44 s on 4 vCPUs (AMD EPYC)."]}}